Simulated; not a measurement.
{"formula": "SrTiO3", "space_group": "R-3c", "property": "point defect", "of": {"defect": "interstitial Ti"}, "method": {"name": "DD-RSH-CAM supercell at one k-point, with the atoms held where r²SCAN left them after a search in PBEsol, and corrected for its size", "program": "Our DFT code for the hybrid's energies, with VASP 6.6.1 for the search and the defect's orbitals, our DFT code for the band gap and the permittivities, and pydefect 0.10.1 for the correction", "known_error": "This sort of defect wasn't checked systematically, but donors' levels deeper than 0.1 eV were 0.4 eV from measured ones on average, and anion vacancies' 0.2 eV. Those checks against measurement, and any on this hybrid's levels in the notes, took its energies from VASP, and weren't repeated with our DFT code's, which are used here."}, "notes": ["Where Ti has a partly filled d or f shell, its levels are less sure, since its structures and spins come from semilocal functionals, and a hybrid too can misplace such a shell.", "Each charge's spin was chosen at a k-point that splits degenerate levels, and in PBEsol unless another came close there, so a higher one may be the true one. Only its likeliest places were calculated, so a lower one may have been missed. Only the nearest neighbours are listed, so longer bonds may be left out.", "The remaining notes are on the crystal's structure and ground state.", "The gap in r²SCAN is typically 20 to 30% too narrow, by our tests."], "caution": "Some of these results are doubtful; see the notes after them.", "values": {"host_band_gap_eV": 4.33, "stable_charges": null, "transition_levels": [{"charges": "+4/+3", "above_valence_band_eV": 2.9, "below_conduction_band_eV": 1.43}, {"charges": "+3/+2", "above_valence_band_eV": null, "below_conduction_band_eV": null}, {"charges": "+2/+1", "above_valence_band_eV": null, "below_conduction_band_eV": null}, {"charges": "+1/0", "above_valence_band_eV": null, "below_conduction_band_eV": null}]}, "structure": {"cell": {"a": 5.526, "c": 13.518}, "sites": [["Sr", "6a", 0, 0, 0.25], ["Ti", "6b", 0, 0, 0], ["O", "18e", 0.4815, 0, 0.25]], "relaxed_in": "r²SCAN", "starting_structure": "a calculated one from the Open Quantum Materials Database"}, "ground_state": {"method": "r²SCAN", "program": "our DFT code", "energy_above_hull_meV_per_atom": 0, "magnetic_order": "none"}, "notes_on_the_results": {"notes": ["By its imaginary polar vibration the perfect crystal would distort at 0 K, and these numbers are for the undistorted form.", "Charges from +4 to 0 were calculated, in a supercell of 60 atoms whose images lie 9.6 Å apart. There, at one mean-value k-point, away from Γ, VASP relaxed twelve defect structures with PBEsol, and then, with r²SCAN, the best at each charge that the defect held. A relaxation stops, often at its first step in the second functional, once it is predicted to gain under 4 meV more in the first or 8 meV in the second, and that gain is counted. One that runs out of steps may have up to 50 meV left. The size correction (after Kumagai and Oba) uses a static permittivity taken as over 200. In our DFT code's perturbation theory with r²SCAN a polar vibration is imaginary, at 92i cm⁻¹, so the crystal has no static permittivity of its own, and that vibration is taken as real and very soft.", "VASP then ran DD-RSH-CAM on four of the defect's structures and on the perfect cell, with the atoms held. Those are the states that were stable in r²SCAN or might become so, with any other spin that lay lowest in PBEsol but that neither of the two could hold, and the hybrid hasn't tested any other charge. The valence-band top is the perfect cell's highest level, moved by r²SCAN's step from its k-point to the true top, and the gap of 4.3 eV is DD-RSH-CAM's by our DFT code. DD-RSH-CAM's share of exact exchange falls from 100% at short range to 18% at long range, which is the inverse of the crystal's electronic permittivity, and is half way between at 0.3 Å. Where a band edge is made of d levels whose shell isn't full, DD-RSH-CAM's gap can be far too wide: by 1 to 3 eV in the monoxides from MnO to NiO (Liu et al., 2020, J. Phys.: Condens. Matter 32, 015502). In our tests it is 0.7 eV too wide in TiO₂, whose shell is empty, and in LiCoO₂, whose cobalt has no moment, it is 6.5 eV where HSE06 gives 4.2. Our DFT code then ran each of VASP's DD-RSH-CAM supercells again, with its own PAW files, starting from VASP's spins, and sought no other spin. The hybrid's energies and forces, the potentials for its size corrections and the perfect cell's levels are all our DFT code's. VASP's runs give only the shapes and heights of the defect's orbitals, which decide whether a state counts, and the atoms' shares of the spin.", "A carrier that is widely spread in r²SCAN isn't shown to be localised in the hybrid. In so small a cell its exchange with itself and the size correction then make its level too deep, so that isn't settled.", "As the Fermi level rises through the gap, the defect's charge seems to go from +4 to +3, then +2, then +1, then 0. (+4/+3) lies 2.90 eV above the valence-band top and 1.43 eV below the conduction-band bottom. (+3/+2) isn't settled, and came out 4.16 eV above the valence-band top and 0.17 eV below the conduction-band bottom. (+2/+1) isn't settled: at a charge of +1, its electron might trap itself in so polar a crystal, and no distortion that would trap it was calculated. (+1/0) isn't settled: at a charge of +1, its electron might trap itself in so polar a crystal, and no distortion that would trap it was calculated. It isn't known whether the defect can turn negative.", "Counting from the valence-band top, the study from r²SCAN's energies, in HSE06's gap of 3.4 eV, has (+4/+3) at 2.67 eV; (+3/+2) not settled; (+2/+1) not settled; (+1/0) not settled. That puts (+4/+3) 0.73 eV below HSE06's conduction-band bottom. That study's energy at a charge of +3 isn't plain r²SCAN's, whose self-interaction tends to spread a carrier. The trapped electron's energy is taken from its orbital, as calculated in the same structure without that carrier. Not all of that study's levels are settled. That study's figures are by VASP.", "At a charge of +4, it has 5 O at 1.80 to 2.02 Å, and one Sr atom has moved 0.8 Å away from it. At a charge of +3, with one unpaired electron and 79% of the atoms' spin on one Ti, it has 4 O at 1.89 Å. At a charge of +2, it has 4 O at 1.91 Å.", "At a charge of +4, DD-RSH-CAM leaves a force of 1.2 eV/Å, net of any in the perfect cell, on an atom, so that state might gain up to some tenths of an eV by relaxing. With self-interaction taken out, the study in r²SCAN traps an electron 0.73 eV from the conduction-band bottom, at a charge of +3. Methods can differ by half an eV or more on such a carrier, even on one structure."]}, "run_times": {"this_property": ["Our DFT code, r²SCAN DFPT permittivity and Born charges with their ground state (10 atoms, 5×5×5 k-mesh, further k-points of its own for the field's response): 7 s on 16 vCPUs (AMD EPYC).", "Our DFT code, RPA@r²SCAN dielectric matrix at one q-point with its ground state (10 atoms, 4 k-points, 1,070 empty bands, 150 eV screening cutoff): 10 s on 16 vCPUs (AMD EPYC).", "Our DFT code, DD-RSH-CAM single point (10 atoms, 4×4×4 k-mesh): 10 s on 16 vCPUs (AMD EPYC).", "Our DFT code, r²SCAN single point, 2 runs (10 atoms): 6 s (4×4×4 k-mesh) and 6 s (7×7×7 k-mesh) on 4 vCPUs (AMD EPYC).", "Our DFT code, HSE06 single point (10 atoms, 4×4×4 k-mesh): 10 s on 16 vCPUs (AMD EPYC).", "Our DFT code, r²SCAN single point with band energies (10 atoms, 243 k-points, bands at 4 k-points): 7 s on 4 vCPUs (AMD EPYC).", "Our DFT code, r²SCAN DFPT Γ-point phonons, permittivity and Born charges with their ground state (10 atoms, 5×5×5 k-mesh, further k-points of its own for the field's response): 19 s on 16 vCPUs (AMD EPYC).", "pydefect, finite-size charge corrections, 29 runs: 2 to 5 s each on 4 vCPUs, summing to 87 s.", "Our DFT code, DD-RSH-CAM single point of a supercell, 5 runs (1 k-point): from 1.7 min (61 atoms) to 5.0 min (61 atoms, spin-polarised) on 4 vCPUs (Intel Xeon), summing to 15 min.", "Its runs, timed or not, include those on the perfect crystal, and the semilocal search for the defect's structures."]}}